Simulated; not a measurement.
{"subject": "A step of wet etching: the Si–N bond of Si(NH₂)₂F–NHSiH₃, attacked in water by H₂SO₄, with 3 further water molecules", "context": "The cluster is a free molecule that stands for one site of silicon nitride, with no lattice to hold it. The etchant is met in hot sulfuric acid. Clusters and etchants are crossed systematically, so this needn't be a workable etch, and one step's rate isn't a film's etch rate.", "cluster_smiles": "N[Si:1](N)(F)[NH:2][SiH3]", "etchant_smiles": "[OH:3]S(O)(=O)=O", "numbered_atoms": "1 is the centre, 2 leaves it, and 3 or an atom like it attacks. Protons on N, O, S and halogens are free to move, so the names are of the starting forms.", "total_charge": 0, "method": {"search": "A learned potential (OrbMol-v2), with a correction for the solvent that we fitted to DFT, searched at random for the complexes, intermediates and saddles, with protons passing directly or by way of the other molecules. It kept only paths on which the named etchant breaks the named bond, though a water may bind the centre too, and which leave the cluster's other bonds whole. So an attack by another of the molecules, on another bond or on a capping group may be faster. Most of that search ran on a quicker network that we taught to copy the potential, which then refined the lowest. All structures are closed shells, so no path by way of radicals, or of the solid's own electrons and holes, was searched.", "structures_and_vibrations": "B3LYP-D4 in PySCF, in a C-PCM continuum of water with SMD's radii (but at least 2 Å for metals), then converged the lowest candidates, followed each saddle downhill to both its ends by relaxations in short steps, and gave the vibrations, by differences of its forces. Its basis is def2-SVP on H to F, and def2-TZVP on heavier atoms without the main groups' f functions, with diffuse functions on N, chalcogens and halogens. Every structure, vibration and energy here is from DFT or beyond. ", "energies": "Final energies are single points by PySCF, in the def2-TZVPD basis with density fitting, in SMD's continuum of water at 25 °C, with SMD18's radii for Br and I and at least 2 Å for each metal. Elements past Kr have def2's scalar-relativistic core potentials, and there is no other relativity, no spin–orbit coupling and no counterpoise correction. The second continuum is C-PCM, with 1.2 times the van der Waals radii (1.32 Å for H, and at least 2.4 Å for metals) and no surface tensions. The values in a vacuum are on the same structures. There most ions with two or more negative charges don't bind their last electrons, which only the basis holds in. CCSD(T) is a composite estimate of its basis limit in a vacuum, with ωB97M-V's solvation energy added: Hartree–Fock in quadruple zeta, MP2's correlation extrapolated from triple and quadruple zeta (both by PySCF), and Psi4's DLPNO-CCSD(T) less its local MP2 in triple zeta, with its normal cut-offs, but for a tight one on pairs and looser ones on triples. The bases are jun-cc-pV(n+d)Z for H, B to F and Al to Cl, cc-pwCVnZ for the d block, and aug-cc-pwCVnZ less its highest diffuse shell for the heavier p block, with core potentials from Cu on. The d block's outer cores and the heavier p block's d shells are correlated, and other cores are frozen. On 14 small reactions of ours, the local approximation was 0.014 eV (0.6% of their mean size) from canonical CCSD(T) on average, and at most 0.04 eV (3%), and bound every complex a little too weakly.", "charges_and_bond_orders": "Charges, Wiberg's bond orders (both in intrinsic atomic orbitals) and frontier levels are ωB97M-V's in SMD. Atoms are numbered by their lines in that point's own structure, and angles are in degrees.", "free_energies": "A free energy adds to each method's energy the zero-point and thermal terms of a rigid rotor and harmonic oscillator, with Grimme's free-rotor entropy for soft modes, at 1 mol/L. Each state is the lowest arrangement that was found for it, with no symmetry number or entropy of conformers, so values are for one bond. Changes of conformer and of hydrogen bonds, the moves of protons away from an intermediate's centre or within the reactants' and products' complexes, and a metal's uptake of water are all taken to be fast.", "barriers_and_rates": "The barrier is the largest rise in free energy along the path, from the separate reactants, their complex, or any intermediate that is reached before that rise's top. B3LYP-D4, with estimated thermal terms, judges which minima off the path are so reached. But where such a minimum seemed deep enough to raise the barrier, and its way in lay within about 30 kJ/mol of that top, ωB97M-V at 25 °C settles it for all methods. Every method's barrier is along the path that is lowest by ωB97M-V, which needn't be its own lowest. Rates are Eyring's, with no tunnelling or recrossing. The continuum is that of pure water at 25 °C at every temperature, which is a rough stand-in for a hot or concentrated bath, and its own entropy is counted in the energy. Bringing molecules together costs a gas's entropy here, so a barrier from the separate reactants probably grows too fast with temperature, by roughly 15 kJ/mol in 100 K, and these rates give no reliable activation energy."}, "known_errors": "These calculations missed their check against measurements, in every method. On 31 measured rates of molecules in water, ωB97M-V's barriers are 13 kJ/mol (17%) off on average, which is over a hundredfold in rate. It orders 49 of 53 clearly different pairs of molecules' rates rightly, but its differences are about as far off as the measured ones are large. Against 19 etch rates of Si, Ge and their compounds, each taken as one site's barrier, it's 27 kJ/mol (30%) off, and orders only 16 of 21 clear pairs rightly, so it doesn't predict selectivities. Its 22 activation energies are 30 kJ/mol (51%) too low on average. No molecule tested an oxidation, fluoride's attack on Si, or any bond of Si or Ge but Si–O, and nothing tested HfO₂, ZrO₂, a low-k film or any III–V compound but AlN. For Si–N bonds, ωB97M-V's barriers are 38 kJ/mol (40%) too low on average against six etch rates of silicon nitride, and they wrongly make it faster than silica in dilute HF. In our own tests, three new searches in place of the one, with an earlier and less thorough way of following them up, moved 102 barriers by 4 kJ/mol (6%) on average, 13 of them by over 10, and by at most 26. Converging and vibrating the structures again in a triple-zeta basis on every atom moved 21 smaller cases' barriers by 1.2 kJ/mol (1.4%) on average, and by at most 4. The forces leave out the grid's response. Adding it, on a finer grid, moved 34 structures' free energies by 0.3 kJ/mol on average (0.4% of a typical barrier), and by at most 3.", "separate_reactants": {"about": "The zero of every level is the cluster alone at 1 mol/L, and the etchant together with its waters at 1 mol/L, each in the continuum. That leaves out the coming together of HSO₄⁻ and H₃O⁺ from a dilute bath, whose free energy is +21 kJ/mol by ωB97M-V at 1 mol/L, from three waters round each.", "cluster": {"centre": "Si2", "centre's_charge": 1.85, "centre's_neighbours": [{"atoms": "Si2–N5", "group": "NH(Si), which leaves", "length_ang": 1.715, "bond_order": 0.76, "charge": -1.21, "hydrogen_bonds_accepted": 0}, {"atoms": "Si2–N1", "group": "NH₂", "length_ang": 1.704, "bond_order": 0.82, "charge": -1.06, "hydrogen_bonds_accepted": 0, "angle_from_the_leaving_atom": 121}, {"atoms": "Si2–N3", "group": "NH₂", "length_ang": 1.691, "bond_order": 0.86, "charge": -1.05, "hydrogen_bonds_accepted": 0, "angle_from_the_leaving_atom": 106}, {"atoms": "Si2–F4", "group": "F", "length_ang": 1.635, "bond_order": 0.59, "charge": -0.6, "hydrogen_bonds_accepted": 0, "angle_from_the_leaving_atom": 104}], "highest_filled_eV": -9.524, "lowest_empty_eV": 0.815}, "etchant_with_its_waters": {"molecules": "HSO₄⁻ + H₃O⁺ + 2 H₂O", "highest_filled_eV": -10.471, "imaginary_modes_counted_as_real_per_cm": ["7i"]}}, "mechanism": "associative: the centre takes a new group, and the bond breaks afterwards", "lowest_path_found": [{"point": "the reactants' complex", "molecules": "Si₂H₉N₃F⁺ + HSO₄⁻ + 3 H₂O", "free_energy_at_25_C_kJ_per_mol": {"ωB97M-V": -15.2, "PBE0-D3(BJ)": -16.6, "r²SCAN-D4": -15.8, "LC-ωPBE-D3(BJ)": -16.1, "ωB97M-V in C-PCM": -24.7}, "energy_without_thermal_terms_by_ωB97M-V_kJ_per_mol": -79.6, "centre": "Si2", "centre's_charge": 1.89, "centre's_neighbours": [{"atoms": "Si2–N5", "group": "NH(Si), which leaves", "length_ang": 1.683, "bond_order": 0.86, "charge": -1.2, "hydrogen_bonds_accepted": 0}, {"atoms": "Si2–N1", "group": "NH₂", "length_ang": 1.674, "bond_order": 0.92, "charge": -1.05, "hydrogen_bonds_accepted": 0, "angle_from_the_leaving_atom": 113}, {"atoms": "Si2–N3", "group": "NH₃", "length_ang": 1.815, "bond_order": 0.58, "charge": -0.82, "hydrogen_bonds_accepted": 0, "angle_from_the_leaving_atom": 114}, {"atoms": "Si2–F4", "group": "F", "length_ang": 1.611, "bond_order": 0.62, "charge": -0.58, "hydrogen_bonds_accepted": 0, "angle_from_the_leaving_atom": 107}]}, {"point": "saddle 1", "what": "Between the two ends of its descents, Si2–O12 forms.", "unstable_mode_per_cm": "59i", "that_mode_mostly_changes": ["Si2–O12"], "free_energy_at_25_C_kJ_per_mol": {"ωB97M-V": -3.3, "PBE0-D3(BJ)": -5.2, "r²SCAN-D4": -4.1, "LC-ωPBE-D3(BJ)": -2.4, "ωB97M-V in C-PCM": -13.7}, "energy_without_thermal_terms_by_ωB97M-V_kJ_per_mol": -72.4, "centre": "Si2", "centre's_charge": 1.89, "centre's_neighbours": [{"atoms": "Si2–N5", "group": "NH(Si), which leaves", "length_ang": 1.683, "bond_order": 0.86, "charge": -1.2, "hydrogen_bonds_accepted": 0}, {"atoms": "Si2–N1", "group": "NH₃", "length_ang": 1.815, "bond_order": 0.59, "charge": -0.81, "hydrogen_bonds_accepted": 0, "angle_from_the_leaving_atom": 110}, {"atoms": "Si2–N3", "group": "NH₂", "length_ang": 1.709, "bond_order": 0.83, "charge": -1.0, "hydrogen_bonds_accepted": 1, "angle_from_the_leaving_atom": 119}, {"atoms": "Si2–F4", "group": "F", "length_ang": 1.615, "bond_order": 0.63, "charge": -0.58, "hydrogen_bonds_accepted": 0, "angle_from_the_leaving_atom": 111}, {"atoms": "Si2–O12", "group": "OH₂", "length_ang": 2.958, "bond_order": 0.05, "charge": -0.81, "hydrogen_bonds_accepted": 0, "angle_from_the_leaving_atom": 80}]}, {"point": "intermediate 1", "what": "an adduct", "molecules": "Si₂H₁₁N₃OF⁺ + HSO₄⁻ + 2 H₂O", "free_energy_at_25_C_kJ_per_mol": {"ωB97M-V": -27.6, "PBE0-D3(BJ)": -31.9, "r²SCAN-D4": -33.8, "LC-ωPBE-D3(BJ)": -31.8, "ωB97M-V in C-PCM": -34.3}, "energy_without_thermal_terms_by_ωB97M-V_kJ_per_mol": -108.3, "centre": "Si2", "centre's_charge": 1.83, "centre's_neighbours": [{"atoms": "Si2–N5", "group": "NH(Si), which leaves", "length_ang": 1.707, "bond_order": 0.82, "charge": -1.18, "hydrogen_bonds_accepted": 0}, {"atoms": "Si2–N1", "group": "NH₃", "length_ang": 1.869, "bond_order": 0.53, "charge": -0.78, "hydrogen_bonds_accepted": 0, "angle_from_the_leaving_atom": 115}, {"atoms": "Si2–N3", "group": "NH₂", "length_ang": 1.747, "bond_order": 0.76, "charge": -0.98, "hydrogen_bonds_accepted": 1, "angle_from_the_leaving_atom": 130}, {"atoms": "Si2–F4", "group": "F", "length_ang": 1.693, "bond_order": 0.5, "charge": -0.63, "hydrogen_bonds_accepted": 0, "angle_from_the_leaving_atom": 94}, {"atoms": "Si2–O12", "group": "OH₂", "length_ang": 1.882, "bond_order": 0.42, "charge": -0.72, "hydrogen_bonds_accepted": 0, "angle_from_the_leaving_atom": 90}]}, {"point": "saddle 2", "what": "Between the two ends of its descents, H17 moves from O11 to N3.", "unstable_mode_per_cm": "742i", "that_mode_mostly_changes": ["N3–H17", "O11–H17"], "free_energy_at_25_C_kJ_per_mol": {"ωB97M-V": -28.5, "PBE0-D3(BJ)": -37.7, "r²SCAN-D4": -41.4, "LC-ωPBE-D3(BJ)": -36.9, "ωB97M-V in C-PCM": -30.2}, "energy_without_thermal_terms_by_ωB97M-V_kJ_per_mol": -102.4, "note": "By ωB97M-V, with the thermal terms, it lies under a neighbouring minimum, and so is no barrier from that side.", "centre": "Si2", "centre's_charge": 1.84, "centre's_neighbours": [{"atoms": "Si2–N5", "group": "NH(Si), which leaves", "length_ang": 1.701, "bond_order": 0.84, "charge": -1.17, "hydrogen_bonds_accepted": 0}, {"atoms": "Si2–N1", "group": "NH₃", "length_ang": 1.864, "bond_order": 0.54, "charge": -0.78, "hydrogen_bonds_accepted": 0, "angle_from_the_leaving_atom": 117}, {"atoms": "Si2–N3", "group": "NH₂", "length_ang": 1.776, "bond_order": 0.69, "charge": -0.93, "hydrogen_bonds_accepted": 1, "angle_from_the_leaving_atom": 128}, {"atoms": "Si2–F4", "group": "F", "length_ang": 1.688, "bond_order": 0.51, "charge": -0.63, "hydrogen_bonds_accepted": 0, "angle_from_the_leaving_atom": 94}, {"atoms": "Si2–O12", "group": "OH₂", "length_ang": 1.869, "bond_order": 0.43, "charge": -0.72, "hydrogen_bonds_accepted": 0, "angle_from_the_leaving_atom": 91}], "other_changing_bonds": [{"atoms": "N3–H17", "length_ang": 1.372, "bond_order": 0.35}, {"atoms": "O11–H17", "length_ang": 1.156, "bond_order": 0.49}]}, {"point": "intermediate 2", "what": "an adduct", "molecules": "Si₂H₁₂N₃OF²⁺ + SO₄²⁻ + 2 H₂O", "free_energy_at_25_C_kJ_per_mol": {"ωB97M-V": -39.9, "PBE0-D3(BJ)": -48.3, "r²SCAN-D4": -49.9, "LC-ωPBE-D3(BJ)": -49.1, "ωB97M-V in C-PCM": -40.3}, "energy_without_thermal_terms_by_ωB97M-V_kJ_per_mol": -121.2, "centre": "Si2", "centre's_charge": 1.86, "centre's_neighbours": [{"atoms": "Si2–N5", "group": "NH(Si), which leaves", "length_ang": 1.694, "bond_order": 0.88, "charge": -1.17, "hydrogen_bonds_accepted": 0}, {"atoms": "Si2–N1", "group": "NH₃", "length_ang": 1.853, "bond_order": 0.56, "charge": -0.79, "hydrogen_bonds_accepted": 0, "angle_from_the_leaving_atom": 121}, {"atoms": "Si2–N3", "group": "NH₃", "length_ang": 1.846, "bond_order": 0.57, "charge": -0.8, "hydrogen_bonds_accepted": 0, "angle_from_the_leaving_atom": 124}, {"atoms": "Si2–F4", "group": "F", "length_ang": 1.684, "bond_order": 0.52, "charge": -0.62, "hydrogen_bonds_accepted": 0, "angle_from_the_leaving_atom": 94}, {"atoms": "Si2–O12", "group": "OH₂", "length_ang": 1.812, "bond_order": 0.48, "charge": -0.75, "hydrogen_bonds_accepted": 0, "angle_from_the_leaving_atom": 92}]}, {"point": "saddle 3", "what": "Between the two ends of its descents, H25 moves from O12 to O9.", "unstable_mode_per_cm": "717i", "that_mode_mostly_changes": ["O9–H25", "O12–H25"], "free_energy_at_25_C_kJ_per_mol": {"ωB97M-V": -47.6, "PBE0-D3(BJ)": -55.6, "r²SCAN-D4": -58.7, "LC-ωPBE-D3(BJ)": -56.4, "ωB97M-V in C-PCM": -52.2}, "energy_without_thermal_terms_by_ωB97M-V_kJ_per_mol": -119.8, "note": "By ωB97M-V, with the thermal terms, it lies under a neighbouring minimum, and so is no barrier from that side.", "centre": "Si2", "centre's_charge": 1.86, "centre's_neighbours": [{"atoms": "Si2–N5", "group": "NH(Si), which leaves", "length_ang": 1.699, "bond_order": 0.87, "charge": -1.17, "hydrogen_bonds_accepted": 0}, {"atoms": "Si2–N1", "group": "NH₃", "length_ang": 1.864, "bond_order": 0.55, "charge": -0.79, "hydrogen_bonds_accepted": 0, "angle_from_the_leaving_atom": 121}, {"atoms": "Si2–N3", "group": "NH₃", "length_ang": 1.856, "bond_order": 0.56, "charge": -0.79, "hydrogen_bonds_accepted": 0, "angle_from_the_leaving_atom": 124}, {"atoms": "Si2–F4", "group": "F", "length_ang": 1.695, "bond_order": 0.5, "charge": -0.63, "hydrogen_bonds_accepted": 0, "angle_from_the_leaving_atom": 93}, {"atoms": "Si2–O12", "group": "OH₂", "length_ang": 1.766, "bond_order": 0.54, "charge": -0.8, "hydrogen_bonds_accepted": 0, "angle_from_the_leaving_atom": 95}], "other_changing_bonds": [{"atoms": "O9–H25", "length_ang": 1.234, "bond_order": 0.4}, {"atoms": "O12–H25", "length_ang": 1.186, "bond_order": 0.44}]}, {"point": "intermediate 3", "what": "an adduct", "molecules": "Si₂H₁₁N₃OF⁺ + HSO₄⁻ + 2 H₂O", "free_energy_at_25_C_kJ_per_mol": {"ωB97M-V": -83.5, "PBE0-D3(BJ)": -84.8, "r²SCAN-D4": -88.0, "LC-ωPBE-D3(BJ)": -88.8, "ωB97M-V in C-PCM": -86.6}, "energy_without_thermal_terms_by_ωB97M-V_kJ_per_mol": -165.4, "centre": "Si2", "centre's_charge": 1.85, "centre's_neighbours": [{"atoms": "Si2–N5", "group": "NH(Si), which leaves", "length_ang": 1.714, "bond_order": 0.8, "charge": -1.19, "hydrogen_bonds_accepted": 0}, {"atoms": "Si2–N1", "group": "NH₃", "length_ang": 1.942, "bond_order": 0.48, "charge": -0.77, "hydrogen_bonds_accepted": 0, "angle_from_the_leaving_atom": 92}, {"atoms": "Si2–N3", "group": "NH₃", "length_ang": 1.955, "bond_order": 0.46, "charge": -0.76, "hydrogen_bonds_accepted": 0, "angle_from_the_leaving_atom": 94}, {"atoms": "Si2–F4", "group": "F", "length_ang": 1.643, "bond_order": 0.58, "charge": -0.6, "hydrogen_bonds_accepted": 0, "angle_from_the_leaving_atom": 121}, {"atoms": "Si2–O12", "group": "OH", "length_ang": 1.652, "bond_order": 0.73, "charge": -0.9, "hydrogen_bonds_accepted": 1, "angle_from_the_leaving_atom": 123}]}, {"point": "saddle 4", "what": "Between the two ends of its descents, Si2–O11 forms.", "unstable_mode_per_cm": "63i", "that_mode_mostly_changes": ["Si2–O11"], "free_energy_at_25_C_kJ_per_mol": {"ωB97M-V": -56.0, "PBE0-D3(BJ)": -51.9, "r²SCAN-D4": -57.8, "LC-ωPBE-D3(BJ)": -59.7, "ωB97M-V in C-PCM": -60.8}, "energy_without_thermal_terms_by_ωB97M-V_kJ_per_mol": -144.9, "centre": "Si2", "centre's_charge": 1.8, "centre's_neighbours": [{"atoms": "Si2–N5", "group": "NH(Si), which leaves", "length_ang": 1.764, "bond_order": 0.69, "charge": -1.18, "hydrogen_bonds_accepted": 1}, {"atoms": "Si2–N1", "group": "NH₃", "length_ang": 1.922, "bond_order": 0.49, "charge": -0.75, "hydrogen_bonds_accepted": 0, "angle_from_the_leaving_atom": 98}, {"atoms": "Si2–N3", "group": "NH₃", "length_ang": 1.918, "bond_order": 0.49, "charge": -0.75, "hydrogen_bonds_accepted": 0, "angle_from_the_leaving_atom": 98}, {"atoms": "Si2–F4", "group": "F", "length_ang": 1.679, "bond_order": 0.52, "charge": -0.62, "hydrogen_bonds_accepted": 0, "angle_from_the_leaving_atom": 96}, {"atoms": "Si2–O11", "group": "O(S)", "length_ang": 2.251, "bond_order": 0.24, "charge": -0.97, "hydrogen_bonds_accepted": 0, "angle_from_the_leaving_atom": 174}, {"atoms": "Si2–O12", "group": "OH", "length_ang": 1.705, "bond_order": 0.64, "charge": -0.89, "hydrogen_bonds_accepted": 1, "angle_from_the_leaving_atom": 100}]}, {"point": "intermediate 4", "what": "an adduct", "molecules": "Si₂H₁₁N₃SO₅F⁻ + H₃O⁺ + H₂O", "free_energy_at_25_C_kJ_per_mol": {"ωB97M-V": -67.7, "PBE0-D3(BJ)": -66.4, "r²SCAN-D4": -70.9, "LC-ωPBE-D3(BJ)": -76.1, "ωB97M-V in C-PCM": -71.2}, "energy_without_thermal_terms_by_ωB97M-V_kJ_per_mol": -151.1, "centre": "Si2", "centre's_charge": 1.79, "centre's_neighbours": [{"atoms": "Si2–N5", "group": "NH(Si), which leaves", "length_ang": 1.773, "bond_order": 0.68, "charge": -1.19, "hydrogen_bonds_accepted": 0}, {"atoms": "Si2–N1", "group": "NH₃", "length_ang": 1.975, "bond_order": 0.45, "charge": -0.75, "hydrogen_bonds_accepted": 0, "angle_from_the_leaving_atom": 178}, {"atoms": "Si2–N3", "group": "NH₃", "length_ang": 1.97, "bond_order": 0.45, "charge": -0.76, "hydrogen_bonds_accepted": 0, "angle_from_the_leaving_atom": 94}, {"atoms": "Si2–F4", "group": "F", "length_ang": 1.697, "bond_order": 0.51, "charge": -0.65, "hydrogen_bonds_accepted": 0, "angle_from_the_leaving_atom": 94}, {"atoms": "Si2–O11", "group": "O(S)", "length_ang": 1.82, "bond_order": 0.47, "charge": -0.95, "hydrogen_bonds_accepted": 0, "angle_from_the_leaving_atom": 88}, {"atoms": "Si2–O12", "group": "OH", "length_ang": 1.782, "bond_order": 0.54, "charge": -0.83, "hydrogen_bonds_accepted": 1, "angle_from_the_leaving_atom": 97}]}, {"point": "saddle 5", "what": "Between the two ends of its descents, H30 moves from O14 to O12.", "unstable_mode_per_cm": "408i", "that_mode_mostly_changes": ["O12–H30", "O14–H30"], "free_energy_at_25_C_kJ_per_mol": {"ωB97M-V": -71.9, "PBE0-D3(BJ)": -71.2, "r²SCAN-D4": -76.1, "LC-ωPBE-D3(BJ)": -81.0, "ωB97M-V in C-PCM": -76.0}, "energy_without_thermal_terms_by_ωB97M-V_kJ_per_mol": -150.9, "note": "By ωB97M-V, with the thermal terms, it lies under a neighbouring minimum, and so is no barrier from that side.", "centre": "Si2", "centre's_charge": 1.79, "centre's_neighbours": [{"atoms": "Si2–N5", "group": "NH(Si), which leaves", "length_ang": 1.77, "bond_order": 0.68, "charge": -1.19, "hydrogen_bonds_accepted": 0}, {"atoms": "Si2–N1", "group": "NH₃", "length_ang": 1.973, "bond_order": 0.46, "charge": -0.75, "hydrogen_bonds_accepted": 0, "angle_from_the_leaving_atom": 178}, {"atoms": "Si2–N3", "group": "NH₃", "length_ang": 1.961, "bond_order": 0.45, "charge": -0.76, "hydrogen_bonds_accepted": 0, "angle_from_the_leaving_atom": 95}, {"atoms": "Si2–F4", "group": "F", "length_ang": 1.693, "bond_order": 0.51, "charge": -0.64, "hydrogen_bonds_accepted": 0, "angle_from_the_leaving_atom": 94}, {"atoms": "Si2–O11", "group": "O(S)", "length_ang": 1.807, "bond_order": 0.48, "charge": -0.95, "hydrogen_bonds_accepted": 0, "angle_from_the_leaving_atom": 88}, {"atoms": "Si2–O12", "group": "OH", "length_ang": 1.807, "bond_order": 0.5, "charge": -0.79, "hydrogen_bonds_accepted": 1, "angle_from_the_leaving_atom": 96}], "other_changing_bonds": [{"atoms": "O12–H30", "length_ang": 1.262, "bond_order": 0.37}, {"atoms": "O14–H30", "length_ang": 1.162, "bond_order": 0.47}]}, {"point": "intermediate 5", "what": "an adduct", "molecules": "Si₂H₁₂N₃SO₅F + 2 H₂O", "free_energy_at_25_C_kJ_per_mol": {"ωB97M-V": -83.7, "PBE0-D3(BJ)": -79.9, "r²SCAN-D4": -83.6, "LC-ωPBE-D3(BJ)": -90.4, "ωB97M-V in C-PCM": -94.3}, "energy_without_thermal_terms_by_ωB97M-V_kJ_per_mol": -171.3, "centre": "Si2", "centre's_charge": 1.8, "centre's_neighbours": [{"atoms": "Si2–N5", "group": "NH(Si), which leaves", "length_ang": 1.76, "bond_order": 0.69, "charge": -1.2, "hydrogen_bonds_accepted": 0}, {"atoms": "Si2–N1", "group": "NH₃", "length_ang": 1.937, "bond_order": 0.47, "charge": -0.75, "hydrogen_bonds_accepted": 0, "angle_from_the_leaving_atom": 94}, {"atoms": "Si2–N3", "group": "NH₃", "length_ang": 1.938, "bond_order": 0.47, "charge": -0.75, "hydrogen_bonds_accepted": 0, "angle_from_the_leaving_atom": 95}, {"atoms": "Si2–F4", "group": "F", "length_ang": 1.678, "bond_order": 0.52, "charge": -0.64, "hydrogen_bonds_accepted": 0, "angle_from_the_leaving_atom": 96}, {"atoms": "Si2–O11", "group": "O(S)", "length_ang": 1.795, "bond_order": 0.5, "charge": -0.95, "hydrogen_bonds_accepted": 0, "angle_from_the_leaving_atom": 89}, {"atoms": "Si2–O12", "group": "OH₂", "length_ang": 1.895, "bond_order": 0.42, "charge": -0.71, "hydrogen_bonds_accepted": 0, "angle_from_the_leaving_atom": 177}]}, {"point": "saddle 6", "what": "Between the two ends of its descents, H16 moves from O13 to N5, H24 moves from O14 to O13 and H30 moves from O12 to O14.", "unstable_mode_per_cm": "672i", "that_mode_mostly_changes": ["O14–H24", "O13–H24"], "free_energy_at_25_C_kJ_per_mol": {"ωB97M-V": -56.3, "PBE0-D3(BJ)": -61.0, "r²SCAN-D4": -69.6, "LC-ωPBE-D3(BJ)": -67.8, "ωB97M-V in C-PCM": -47.0}, "energy_without_thermal_terms_by_ωB97M-V_kJ_per_mol": -144.0, "centre": "Si2", "centre's_charge": 1.78, "centre's_neighbours": [{"atoms": "Si2–N5", "group": "NH(Si), which leaves", "length_ang": 1.831, "bond_order": 0.61, "charge": -1.14, "hydrogen_bonds_accepted": 1}, {"atoms": "Si2–N1", "group": "NH₃", "length_ang": 1.938, "bond_order": 0.47, "charge": -0.75, "hydrogen_bonds_accepted": 0, "angle_from_the_leaving_atom": 93}, {"atoms": "Si2–N3", "group": "NH₃", "length_ang": 1.953, "bond_order": 0.46, "charge": -0.75, "hydrogen_bonds_accepted": 0, "angle_from_the_leaving_atom": 92}, {"atoms": "Si2–F4", "group": "F", "length_ang": 1.707, "bond_order": 0.49, "charge": -0.63, "hydrogen_bonds_accepted": 0, "angle_from_the_leaving_atom": 91}, {"atoms": "Si2–O11", "group": "O(S)", "length_ang": 1.846, "bond_order": 0.48, "charge": -0.96, "hydrogen_bonds_accepted": 0, "angle_from_the_leaving_atom": 175}, {"atoms": "Si2–O12", "group": "OH", "length_ang": 1.735, "bond_order": 0.59, "charge": -0.89, "hydrogen_bonds_accepted": 1, "angle_from_the_leaving_atom": 92}], "other_changing_bonds": [{"atoms": "N5–H16", "length_ang": 1.632, "bond_order": 0.19}, {"atoms": "O12–H30", "length_ang": 1.54, "bond_order": 0.18}, {"atoms": "O13–H16", "length_ang": 1.042, "bond_order": 0.64}, {"atoms": "O13–H24", "length_ang": 1.198, "bond_order": 0.43}, {"atoms": "O14–H24", "length_ang": 1.223, "bond_order": 0.41}, {"atoms": "O14–H30", "length_ang": 1.028, "bond_order": 0.65}]}, {"point": "intermediate 6", "what": "an adduct", "molecules": "Si₂H₁₂N₃SO₅F + 2 H₂O", "free_energy_at_25_C_kJ_per_mol": {"ωB97M-V": -119.4, "PBE0-D3(BJ)": -113.6, "r²SCAN-D4": -116.9, "LC-ωPBE-D3(BJ)": -126.6, "ωB97M-V in C-PCM": -127.9}, "energy_without_thermal_terms_by_ωB97M-V_kJ_per_mol": -213.5, "centre": "Si2", "centre's_charge": 1.81, "centre's_neighbours": [{"atoms": "Si2–N5", "group": "NH₂(Si), which leaves", "length_ang": 1.939, "bond_order": 0.47, "charge": -0.93, "hydrogen_bonds_accepted": 0}, {"atoms": "Si2–N1", "group": "NH₃", "length_ang": 1.957, "bond_order": 0.47, "charge": -0.76, "hydrogen_bonds_accepted": 0, "angle_from_the_leaving_atom": 87}, {"atoms": "Si2–N3", "group": "NH₃", "length_ang": 1.942, "bond_order": 0.47, "charge": -0.76, "hydrogen_bonds_accepted": 0, "angle_from_the_leaving_atom": 175}, {"atoms": "Si2–F4", "group": "F", "length_ang": 1.683, "bond_order": 0.51, "charge": -0.64, "hydrogen_bonds_accepted": 0, "angle_from_the_leaving_atom": 90}, {"atoms": "Si2–O11", "group": "O(S)", "length_ang": 1.792, "bond_order": 0.51, "charge": -0.97, "hydrogen_bonds_accepted": 0, "angle_from_the_leaving_atom": 88}, {"atoms": "Si2–O12", "group": "OH", "length_ang": 1.701, "bond_order": 0.64, "charge": -0.93, "hydrogen_bonds_accepted": 0, "angle_from_the_leaving_atom": 93}]}, {"point": "saddle 7", "what": "Between the two ends of its descents, Si2–N5 breaks.", "unstable_mode_per_cm": "72i", "that_mode_mostly_changes": ["Si2–N5"], "free_energy_at_25_C_kJ_per_mol": {"ωB97M-V": -82.8, "PBE0-D3(BJ)": -76.1, "r²SCAN-D4": -83.0, "LC-ωPBE-D3(BJ)": -84.1, "ωB97M-V in C-PCM": -92.2}, "energy_without_thermal_terms_by_ωB97M-V_kJ_per_mol": -162.2, "centre": "Si2", "centre's_charge": 1.89, "centre's_neighbours": [{"atoms": "Si2–N5", "group": "NH₂(Si), which leaves", "length_ang": 3.21, "bond_order": 0.04, "charge": -1.03, "hydrogen_bonds_accepted": 0}, {"atoms": "Si2–N1", "group": "NH₃", "length_ang": 1.882, "bond_order": 0.52, "charge": -0.76, "hydrogen_bonds_accepted": 0, "angle_from_the_leaving_atom": 75}, {"atoms": "Si2–N3", "group": "NH₃", "length_ang": 1.918, "bond_order": 0.49, "charge": -0.76, "hydrogen_bonds_accepted": 0, "angle_from_the_leaving_atom": 89}, {"atoms": "Si2–F4", "group": "F", "length_ang": 1.646, "bond_order": 0.58, "charge": -0.6, "hydrogen_bonds_accepted": 0, "angle_from_the_leaving_atom": 66}, {"atoms": "Si2–O9", "group": "O(S)", "length_ang": 1.717, "bond_order": 0.59, "charge": -0.95, "hydrogen_bonds_accepted": 0, "angle_from_the_leaving_atom": 72}, {"atoms": "Si2–O12", "group": "OH", "length_ang": 1.629, "bond_order": 0.78, "charge": -0.93, "hydrogen_bonds_accepted": 0, "angle_from_the_leaving_atom": 170}]}, {"point": "the products' complex", "molecules": "SiH₇N₂SO₅F + SiH₅N + 2 H₂O", "free_energy_at_25_C_kJ_per_mol": {"ωB97M-V": -102.6, "PBE0-D3(BJ)": -100.4, "r²SCAN-D4": -107.7, "LC-ωPBE-D3(BJ)": -103.9, "ωB97M-V in C-PCM": -113.9}, "energy_without_thermal_terms_by_ωB97M-V_kJ_per_mol": -182.4, "centre": "Si2", "centre's_charge": 1.9, "centre's_neighbours": [{"atoms": "Si2–N5", "group": "NH₂(Si), which leaves", "length_ang": 4.184, "bond_order": 0, "charge": -1.0, "hydrogen_bonds_accepted": 1}, {"atoms": "Si2–N1", "group": "NH₃", "length_ang": 1.925, "bond_order": 0.47, "charge": -0.76, "hydrogen_bonds_accepted": 0}, {"atoms": "Si2–N3", "group": "NH₃", "length_ang": 1.917, "bond_order": 0.49, "charge": -0.77, "hydrogen_bonds_accepted": 0}, {"atoms": "Si2–F4", "group": "F", "length_ang": 1.634, "bond_order": 0.59, "charge": -0.59, "hydrogen_bonds_accepted": 0}, {"atoms": "Si2–O11", "group": "O(S)", "length_ang": 1.686, "bond_order": 0.62, "charge": -0.97, "hydrogen_bonds_accepted": 1}, {"atoms": "Si2–O12", "group": "OH", "length_ang": 1.621, "bond_order": 0.81, "charge": -0.93, "hydrogen_bonds_accepted": 0}]}], "another_path": {"mechanism": "associative: the centre takes a new group, and the bond breaks afterwards", "points": ["the reactants' complex", "saddle 1", "intermediate 1", "saddle 2", "intermediate 2", "saddle 3", "intermediate 3", {"point": "saddle 8", "what": "Between the two ends of its descents, H24 moves from O11 to N5.", "unstable_mode_per_cm": "937i", "that_mode_mostly_changes": ["N5–H24", "O11–H24"], "free_energy_at_25_C_kJ_per_mol": {"ωB97M-V": -61.4, "PBE0-D3(BJ)": -68.0, "r²SCAN-D4": -72.5, "LC-ωPBE-D3(BJ)": -70.2, "ωB97M-V in C-PCM": -65.3}, "energy_without_thermal_terms_by_ωB97M-V_kJ_per_mol": -135.8, "note": "By ωB97M-V, with the thermal terms, it lies under a neighbouring minimum, and so is no barrier from that side.", "centre": "Si2", "centre's_charge": 1.86, "centre's_neighbours": [{"atoms": "Si2–N5", "group": "NH(Si), which leaves", "length_ang": 1.783, "bond_order": 0.64, "charge": -1.09, "hydrogen_bonds_accepted": 1}, {"atoms": "Si2–N1", "group": "NH₃", "length_ang": 1.925, "bond_order": 0.48, "charge": -0.77, "hydrogen_bonds_accepted": 0, "angle_from_the_leaving_atom": 92}, {"atoms": "Si2–N3", "group": "NH₃", "length_ang": 1.952, "bond_order": 0.47, "charge": -0.76, "hydrogen_bonds_accepted": 0, "angle_from_the_leaving_atom": 91}, {"atoms": "Si2–F4", "group": "F", "length_ang": 1.633, "bond_order": 0.6, "charge": -0.59, "hydrogen_bonds_accepted": 0, "angle_from_the_leaving_atom": 116}, {"atoms": "Si2–O12", "group": "OH", "length_ang": 1.624, "bond_order": 0.82, "charge": -0.92, "hydrogen_bonds_accepted": 0, "angle_from_the_leaving_atom": 120}], "other_changing_bonds": [{"atoms": "N5–H24", "length_ang": 1.305, "bond_order": 0.4}, {"atoms": "O11–H24", "length_ang": 1.2, "bond_order": 0.43}]}, {"point": "intermediate 7", "what": "an adduct", "molecules": "Si₂H₁₂N₃OF²⁺ + SO₄²⁻ + 2 H₂O", "free_energy_at_25_C_kJ_per_mol": {"ωB97M-V": -57.8, "PBE0-D3(BJ)": -62.5, "r²SCAN-D4": -64.1, "LC-ωPBE-D3(BJ)": -66.6, "ωB97M-V in C-PCM": -57.6}, "energy_without_thermal_terms_by_ωB97M-V_kJ_per_mol": -145.0, "centre": "Si2", "centre's_charge": 1.87, "centre's_neighbours": [{"atoms": "Si2–N5", "group": "NH₂(Si), which leaves", "length_ang": 1.826, "bond_order": 0.58, "charge": -0.99, "hydrogen_bonds_accepted": 0}, {"atoms": "Si2–N1", "group": "NH₃", "length_ang": 1.922, "bond_order": 0.49, "charge": -0.77, "hydrogen_bonds_accepted": 0, "angle_from_the_leaving_atom": 91}, {"atoms": "Si2–N3", "group": "NH₃", "length_ang": 1.929, "bond_order": 0.49, "charge": -0.77, "hydrogen_bonds_accepted": 0, "angle_from_the_leaving_atom": 90}, {"atoms": "Si2–F4", "group": "F", "length_ang": 1.627, "bond_order": 0.6, "charge": -0.58, "hydrogen_bonds_accepted": 0, "angle_from_the_leaving_atom": 114}, {"atoms": "Si2–O12", "group": "OH", "length_ang": 1.617, "bond_order": 0.84, "charge": -0.92, "hydrogen_bonds_accepted": 0, "angle_from_the_leaving_atom": 120}]}, {"point": "saddle 9", "what": "Between the two ends of its descents, Si2–O11 forms.", "unstable_mode_per_cm": "79i", "that_mode_mostly_changes": ["Si2–O11"], "free_energy_at_25_C_kJ_per_mol": {"ωB97M-V": -45.2, "PBE0-D3(BJ)": -47.4, "r²SCAN-D4": -48.6, "LC-ωPBE-D3(BJ)": -53.0, "ωB97M-V in C-PCM": -47.6}, "energy_without_thermal_terms_by_ωB97M-V_kJ_per_mol": -134.1, "centre": "Si2", "centre's_charge": 1.87, "centre's_neighbours": [{"atoms": "Si2–N5", "group": "NH₂(Si), which leaves", "length_ang": 1.852, "bond_order": 0.58, "charge": -0.96, "hydrogen_bonds_accepted": 0}, {"atoms": "Si2–N1", "group": "NH₃", "length_ang": 1.902, "bond_order": 0.52, "charge": -0.79, "hydrogen_bonds_accepted": 0, "angle_from_the_leaving_atom": 88}, {"atoms": "Si2–N3", "group": "NH₃", "length_ang": 1.87, "bond_order": 0.55, "charge": -0.78, "hydrogen_bonds_accepted": 0, "angle_from_the_leaving_atom": 137}, {"atoms": "Si2–F4", "group": "F", "length_ang": 1.672, "bond_order": 0.54, "charge": -0.6, "hydrogen_bonds_accepted": 0, "angle_from_the_leaving_atom": 89}, {"atoms": "Si2–O11", "group": "O(S)", "length_ang": 3.01, "bond_order": 0.05, "charge": -1.06, "hydrogen_bonds_accepted": 1, "angle_from_the_leaving_atom": 75}, {"atoms": "Si2–O12", "group": "OH", "length_ang": 1.637, "bond_order": 0.78, "charge": -0.9, "hydrogen_bonds_accepted": 0, "angle_from_the_leaving_atom": 111}]}, "intermediate 6", "saddle 7", "the products' complex"]}, "a_third_path": {"mechanism": "associative: the centre takes a new group, and the bond breaks afterwards", "points": ["the reactants' complex", {"point": "saddle 10", "what": "Between the two ends of its descents, Si2–O9 forms.", "unstable_mode_per_cm": "11i", "that_mode_mostly_changes": ["Si2–O9"], "free_energy_at_25_C_kJ_per_mol": {"ωB97M-V": 2.4, "PBE0-D3(BJ)": -3.9, "r²SCAN-D4": -4.9, "LC-ωPBE-D3(BJ)": -1.4, "ωB97M-V in C-PCM": 2.3}, "energy_without_thermal_terms_by_ωB97M-V_kJ_per_mol": -73.4, "centre": "Si2", "centre's_charge": 1.88, "centre's_neighbours": [{"atoms": "Si2–N5", "group": "NH(Si), which leaves", "length_ang": 1.683, "bond_order": 0.85, "charge": -1.19, "hydrogen_bonds_accepted": 0}, {"atoms": "Si2–N1", "group": "NH₂", "length_ang": 1.7, "bond_order": 0.83, "charge": -1.02, "hydrogen_bonds_accepted": 1, "angle_from_the_leaving_atom": 124}, {"atoms": "Si2–N3", "group": "NH₃", "length_ang": 1.827, "bond_order": 0.57, "charge": -0.8, "hydrogen_bonds_accepted": 0, "angle_from_the_leaving_atom": 110}, {"atoms": "Si2–F4", "group": "F", "length_ang": 1.623, "bond_order": 0.61, "charge": -0.58, "hydrogen_bonds_accepted": 0, "angle_from_the_leaving_atom": 104}, {"atoms": "Si2–O9", "group": "O(S)", "length_ang": 2.692, "bond_order": 0.1, "charge": -1.0, "hydrogen_bonds_accepted": 1, "angle_from_the_leaving_atom": 79}]}, {"point": "intermediate 8", "what": "an adduct", "molecules": "Si₂H₉N₃SO₄F⁻ + H₃O⁺ + 2 H₂O", "free_energy_at_25_C_kJ_per_mol": {"ωB97M-V": -32.9, "PBE0-D3(BJ)": -36.3, "r²SCAN-D4": -39.2, "LC-ωPBE-D3(BJ)": -37.9, "ωB97M-V in C-PCM": -39.1}, "energy_without_thermal_terms_by_ωB97M-V_kJ_per_mol": -113.6, "centre": "Si2", "centre's_charge": 1.82, "centre's_neighbours": [{"atoms": "Si2–N5", "group": "NH(Si), which leaves", "length_ang": 1.708, "bond_order": 0.82, "charge": -1.18, "hydrogen_bonds_accepted": 0}, {"atoms": "Si2–N1", "group": "NH₂", "length_ang": 1.755, "bond_order": 0.73, "charge": -0.97, "hydrogen_bonds_accepted": 1, "angle_from_the_leaving_atom": 126}, {"atoms": "Si2–N3", "group": "NH₃", "length_ang": 1.878, "bond_order": 0.52, "charge": -0.78, "hydrogen_bonds_accepted": 0, "angle_from_the_leaving_atom": 115}, {"atoms": "Si2–F4", "group": "F", "length_ang": 1.708, "bond_order": 0.48, "charge": -0.64, "hydrogen_bonds_accepted": 0, "angle_from_the_leaving_atom": 92}, {"atoms": "Si2–O10", "group": "O(S)", "length_ang": 1.819, "bond_order": 0.48, "charge": -0.97, "hydrogen_bonds_accepted": 0, "angle_from_the_leaving_atom": 95}]}, {"point": "saddle 11", "what": "Between the two ends of its descents, H26 moves from O14 to O13 and H27 moves from O13 to N1.", "unstable_mode_per_cm": "378i", "that_mode_mostly_changes": ["O14–H26", "O13–H26"], "free_energy_at_25_C_kJ_per_mol": {"ωB97M-V": -32.7, "PBE0-D3(BJ)": -38.4, "r²SCAN-D4": -42.1, "LC-ωPBE-D3(BJ)": -39.9, "ωB97M-V in C-PCM": -39.0}, "energy_without_thermal_terms_by_ωB97M-V_kJ_per_mol": -106.4, "centre": "Si2", "centre's_charge": 1.82, "centre's_neighbours": [{"atoms": "Si2–N5", "group": "NH(Si), which leaves", "length_ang": 1.71, "bond_order": 0.81, "charge": -1.18, "hydrogen_bonds_accepted": 0}, {"atoms": "Si2–N1", "group": "NH₂", "length_ang": 1.747, "bond_order": 0.74, "charge": -0.98, "hydrogen_bonds_accepted": 1, "angle_from_the_leaving_atom": 125}, {"atoms": "Si2–N3", "group": "NH₃", "length_ang": 1.877, "bond_order": 0.52, "charge": -0.77, "hydrogen_bonds_accepted": 0, "angle_from_the_leaving_atom": 115}, {"atoms": "Si2–F4", "group": "F", "length_ang": 1.709, "bond_order": 0.48, "charge": -0.64, "hydrogen_bonds_accepted": 0, "angle_from_the_leaving_atom": 92}, {"atoms": "Si2–O10", "group": "O(S)", "length_ang": 1.825, "bond_order": 0.48, "charge": -0.97, "hydrogen_bonds_accepted": 0, "angle_from_the_leaving_atom": 95}], "other_changing_bonds": [{"atoms": "N1–H27", "length_ang": 1.621, "bond_order": 0.19}, {"atoms": "O13–H26", "length_ang": 1.155, "bond_order": 0.47}, {"atoms": "O13–H27", "length_ang": 1.042, "bond_order": 0.64}, {"atoms": "O14–H26", "length_ang": 1.273, "bond_order": 0.36}]}, {"point": "intermediate 9", "what": "an adduct", "molecules": "Si₂H₁₀N₃SO₄F + 3 H₂O", "free_energy_at_25_C_kJ_per_mol": {"ωB97M-V": -71.7, "PBE0-D3(BJ)": -69.9, "r²SCAN-D4": -71.7, "LC-ωPBE-D3(BJ)": -75.6, "ωB97M-V in C-PCM": -79.7}, "energy_without_thermal_terms_by_ωB97M-V_kJ_per_mol": -151.5, "centre": "Si2", "centre's_charge": 1.84, "centre's_neighbours": [{"atoms": "Si2–N5", "group": "NH(Si), which leaves", "length_ang": 1.707, "bond_order": 0.83, "charge": -1.18, "hydrogen_bonds_accepted": 0}, {"atoms": "Si2–N1", "group": "NH₃", "length_ang": 1.906, "bond_order": 0.5, "charge": -0.77, "hydrogen_bonds_accepted": 0, "angle_from_the_leaving_atom": 95}, {"atoms": "Si2–N3", "group": "NH₃", "length_ang": 1.947, "bond_order": 0.48, "charge": -0.77, "hydrogen_bonds_accepted": 0, "angle_from_the_leaving_atom": 92}, {"atoms": "Si2–F4", "group": "F", "length_ang": 1.637, "bond_order": 0.59, "charge": -0.6, "hydrogen_bonds_accepted": 0, "angle_from_the_leaving_atom": 123}, {"atoms": "Si2–O7", "group": "O(S)", "length_ang": 1.689, "bond_order": 0.64, "charge": -0.95, "hydrogen_bonds_accepted": 0, "angle_from_the_leaving_atom": 124}], "imaginary_modes_counted_as_real_per_cm": ["19i"]}, {"point": "saddle 12", "what": "Between the two ends of its descents, Si2–O12 forms.", "unstable_mode_per_cm": "65i", "that_mode_mostly_changes": ["Si2–O12"], "free_energy_at_25_C_kJ_per_mol": {"ωB97M-V": -61.7, "PBE0-D3(BJ)": -54.6, "r²SCAN-D4": -57.1, "LC-ωPBE-D3(BJ)": -63.6, "ωB97M-V in C-PCM": -75.8}, "energy_without_thermal_terms_by_ωB97M-V_kJ_per_mol": -137.3, "centre": "Si2", "centre's_charge": 1.84, "centre's_neighbours": [{"atoms": "Si2–N5", "group": "NH(Si), which leaves", "length_ang": 1.704, "bond_order": 0.79, "charge": -1.2, "hydrogen_bonds_accepted": 0}, {"atoms": "Si2–N1", "group": "NH₃", "length_ang": 1.884, "bond_order": 0.53, "charge": -0.76, "hydrogen_bonds_accepted": 0, "angle_from_the_leaving_atom": 108}, {"atoms": "Si2–N3", "group": "NH₃", "length_ang": 1.873, "bond_order": 0.54, "charge": -0.77, "hydrogen_bonds_accepted": 0, "angle_from_the_leaving_atom": 108}, {"atoms": "Si2–F4", "group": "F", "length_ang": 1.674, "bond_order": 0.54, "charge": -0.62, "hydrogen_bonds_accepted": 0, "angle_from_the_leaving_atom": 99}, {"atoms": "Si2–O11", "group": "O(S)", "length_ang": 1.745, "bond_order": 0.56, "charge": -0.96, "hydrogen_bonds_accepted": 0, "angle_from_the_leaving_atom": 103}, {"atoms": "Si2–O12", "group": "OH₂", "length_ang": 2.849, "bond_order": 0.06, "charge": -0.79, "hydrogen_bonds_accepted": 0, "angle_from_the_leaving_atom": 177}]}, "intermediate 5", "saddle 6", "intermediate 6", "saddle 7", "the products' complex"]}, "net_reaction": {"about": "That bond's reaction with the neutral reagent, between separate molecules in the continuum with no explicit water, each at 1 mol/L but for water, which is pure. The form of N[Si](N)(F)OS(=O)(=O)O that is used has NH₃(Si) and O(S) in place of the named form's NH₂(Si) and OH(S), since none was found that is clearly lower by ωB97M-V. Against eight measured equilibria, ωB97M-V's net reactions are 28 kJ/mol (109%) too favourable for the four in which HF replaces a borate's OH, and 6 (47%) off on average for the rest.", "smiles": "N[Si](N)(F)N[SiH3] + O=S(=O)(O)O >> N[SiH3] + N[Si](N)(F)OS(=O)(=O)O", "free_energy_at_25_C_kJ_per_mol": {"ωB97M-V": -80.0, "PBE0-D3(BJ)": -80.2, "r²SCAN-D4": -86.1, "LC-ωPBE-D3(BJ)": -81.3, "CCSD(T)": -80.8, "ωB97M-V in C-PCM": -73.6}, "energy_without_thermal_terms_by_ωB97M-V_kJ_per_mol": -85.4}, "other_saddles_or_held_points": {"about": "These are the structures' own B3LYP-D4 energies, with no thermal terms, above the reactants' complex. None is on the paths above.", "list": [{"between": ["intermediate 6", "intermediate 4"], "is_a_saddle": true, "energy_kJ_per_mol": -35.7, "changing_bonds_ang": ["N–H 1.58", "O–H 1.06", "O–H 1.17", "O–H 1.26"]}, {"between": ["the reactants' complex", "intermediate 2"], "is_a_saddle": true, "energy_kJ_per_mol": 15.7, "changing_bonds_ang": ["Si–O 2.92"]}]}, "starts_in_the_search": 9128, "doubts": ["Some of these results are doubtful; see the notes after them."], "series": ["Si–NHSiH₃, with NH₂ or F on the centre, in which what changes is the number of F groups on the centre", "Si(NH₂)₂F–NHSiH₃ with each etchant"], "structures_ang": {"the separate cluster": ["N 1.978 -0.869 -0.623", "Si 0.960 0.347 0.002", "N 0.680 -0.005 1.632", "F 1.819 1.703 -0.305", "N -0.572 0.676 -0.695", "Si -2.114 -0.007 -0.296", "H 1.685 -1.843 -0.571", "H 2.507 -0.700 -1.476", "H 1.382 -0.459 2.212", "H -0.009 0.494 2.191", "H -0.570 1.290 -1.511", "H -3.070 0.368 -1.366", "H -2.635 0.493 1.004", "H -2.042 -1.488 -0.196"], "the reactants' complex": ["N -1.518 3.271 0.555", "Si -0.371 2.062 0.390", "N -1.222 0.750 -0.532", "F 0.027 1.271 1.736", "N 1.057 2.589 -0.326", "Si 2.741 2.201 -0.070", "O 0.877 -2.896 -1.352", "S 1.482 -1.431 -1.381", "O 2.804 -1.603 -1.952", "O 0.572 -0.623 -2.208", "O 1.497 -0.942 0.002", "O 0.273 -1.969 2.230", "O -1.695 -2.914 -1.092", "O -2.092 -1.366 1.094", "H 0.779 -1.673 1.437", "H -1.270 4.205 0.877", "H -0.575 0.254 -1.191", "H -1.995 1.112 -1.104", "H -2.852 -1.352 1.694", "H 3.503 3.475 -0.034", "H 2.881 1.499 1.222", "H 3.295 1.373 -1.166", "H -1.624 0.011 0.098", "H -2.015 -3.820 -0.960", "H 0.907 3.284 -1.064", "H -2.512 3.079 0.664", "H -0.139 -2.894 -1.224", "H 0.437 -2.922 2.294", "H -1.955 -2.417 -0.275", "H -1.297 -1.615 1.638"], "saddle 1": ["N 0.244 1.016 -0.703", "Si 0.347 -0.494 -1.705", "N -1.063 -1.452 -1.588", "F 0.269 0.191 -3.166", "N 1.844 -1.230 -1.479", "Si 3.456 -0.579 -1.633", "O -2.412 1.605 -0.011", "S -3.182 0.531 0.628", "O -2.407 -0.116 1.699", "O -4.518 0.917 1.029", "O -3.410 -0.577 -0.488", "O 0.023 -1.493 1.060", "O 1.505 0.787 1.795", "O -0.673 1.429 3.286", "H 0.634 1.825 -1.206", "H 2.331 1.233 2.033", "H -2.527 -0.854 -0.908", "H -1.420 -1.777 -2.491", "H 1.793 -2.199 -1.153", "H 4.201 -0.720 -0.359", "H 3.294 0.855 -1.972", "H 4.215 -1.269 -2.705", "H -0.989 -2.247 -0.950", "H -1.332 0.935 2.751", "H -0.814 -1.085 1.361", "H 0.768 0.952 0.206", "H -0.959 2.355 3.242", "H -0.741 1.278 -0.458", "H 0.807 1.126 2.413", "H 0.715 -0.943 1.471"], "intermediate 1": ["N 0.115 1.329 -0.819", "Si 0.495 -0.476 -1.123", "N -0.904 -1.489 -1.383", "F 0.650 -0.122 -2.772", "N 2.135 -0.912 -0.948", "Si 3.366 -0.885 -2.173", "O -2.618 1.595 -0.042", "S -3.217 0.373 0.502", "O -2.306 -0.261 1.484", "O -4.566 0.540 0.998", "O -3.339 -0.651 -0.694", "O 0.221 -0.736 0.721", "O 1.478 0.684 2.430", "O -0.962 1.365 3.389", "H 0.313 1.905 -1.645", "H 1.978 0.193 3.101", "H -2.394 -0.934 -1.019", "H -1.017 -1.796 -2.350", "H 2.440 -1.251 -0.036", "H 4.623 -1.332 -1.522", "H 3.576 0.475 -2.729", "H 3.069 -1.799 -3.305", "H -0.955 -2.312 -0.777", "H -1.502 0.851 2.751", "H -0.716 -0.636 1.047", "H 0.671 1.712 -0.045", "H -1.215 2.290 3.242", "H -0.882 1.498 -0.563", "H 0.658 1.009 2.887", "H 0.806 -0.225 1.393"], "saddle 2": ["N 0.078 1.308 -0.498", "Si 0.463 -0.445 -1.004", "N -0.947 -1.436 -1.431", "F 0.633 0.102 -2.592", "N 2.083 -0.949 -0.874", "Si 3.330 -0.811 -2.079", "O -2.700 1.566 -0.073", "S -3.250 0.301 0.446", "O -2.325 -0.255 1.476", "O -4.611 0.420 0.933", "O -3.262 -0.714 -0.720", "O 0.136 -0.940 0.768", "O 1.445 0.222 2.622", "O -0.863 1.570 3.063", "H 0.413 1.982 -1.195", "H 2.150 0.795 2.284", "H -2.196 -1.001 -1.062", "H -1.019 -1.595 -2.439", "H 2.369 -1.406 -0.008", "H 4.565 -1.366 -1.472", "H 3.577 0.599 -2.467", "H 3.019 -1.579 -3.310", "H -0.930 -2.355 -0.978", "H -1.440 0.989 2.519", "H -0.802 -0.782 1.087", "H 0.505 1.561 0.402", "H -0.910 2.438 2.633", "H -0.948 1.484 -0.382", "H 0.693 0.829 2.858", "H 0.743 -0.533 1.495"], "intermediate 2": ["N 0.124 1.454 -0.804", "Si 0.522 -0.328 -1.120", "N -0.933 -1.359 -1.596", "F 0.755 0.042 -2.747", "N 2.093 -0.929 -0.914", "Si 3.378 -0.978 -2.091", "O -2.437 1.823 0.179", "S -3.156 0.556 0.481", "O -2.283 -0.252 1.425", "O -4.450 0.811 1.114", "O -3.303 -0.234 -0.772", "O 0.076 -0.686 0.599", "O 1.349 0.373 2.504", "O -1.048 1.056 3.531", "H 0.275 2.046 -1.629", "H 1.798 -0.251 3.096", "H -1.867 -0.924 -1.340", "H -0.960 -1.542 -2.606", "H 2.326 -1.323 -0.002", "H 3.723 0.375 -2.589", "H 3.039 -1.831 -3.256", "H 4.555 -1.555 -1.398", "H -0.922 -2.272 -1.123", "H -1.576 0.645 2.805", "H -0.897 -0.552 0.932", "H 0.719 1.830 -0.054", "H -1.252 2.003 3.488", "H -0.867 1.623 -0.472", "H 0.543 0.686 2.999", "H 0.676 -0.306 1.360"], "saddle 3": ["N 0.135 1.489 -0.937", "Si 0.518 -0.324 -1.133", "N -0.928 -1.373 -1.636", "F 0.794 -0.027 -2.778", "N 2.094 -0.914 -0.890", "Si 3.390 -1.008 -2.049", "O -2.406 1.844 0.219", "S -3.133 0.585 0.492", "O -2.225 -0.266 1.414", "O -4.388 0.803 1.198", "O -3.305 -0.184 -0.760", "O 0.006 -0.591 0.536", "O 1.345 0.454 2.500", "O -1.065 0.901 3.694", "H 0.245 2.025 -1.805", "H 1.863 -0.172 3.030", "H -1.856 -0.934 -1.400", "H -0.938 -1.574 -2.641", "H 2.316 -1.265 0.041", "H 3.742 0.322 -2.601", "H 3.070 -1.910 -3.183", "H 4.563 -1.553 -1.323", "H -0.924 -2.275 -1.142", "H -1.585 0.543 2.940", "H -1.097 -0.452 0.948", "H 0.768 1.912 -0.245", "H -1.321 1.834 3.755", "H -0.830 1.674 -0.566", "H 0.546 0.670 3.047", "H 0.605 -0.233 1.273"], "intermediate 3": ["N 1.637 1.360 -1.638", "Si 1.614 0.551 0.127", "N 1.864 -0.298 1.870", "F 3.239 0.789 0.151", "N 0.550 1.748 0.738", "Si -0.465 1.854 2.145", "O -2.739 -0.221 -3.422", "S -1.648 0.102 -2.515", "O -1.096 1.442 -2.699", "O -0.601 -0.936 -2.511", "O -2.238 0.146 -1.046", "O 1.101 -0.911 -0.445", "O -2.771 -2.147 -0.033", "O -0.333 -2.862 0.890", "H 2.060 2.295 -1.622", "H -2.473 -0.790 -0.691", "H 2.276 0.324 2.574", "H 1.014 -0.701 2.281", "H 0.340 2.501 0.081", "H -1.576 2.782 1.834", "H -1.000 0.513 2.492", "H 0.267 2.358 3.337", "H 2.519 -1.083 1.775", "H -1.900 -2.475 0.322", "H 0.232 -2.174 0.468", "H 2.200 0.808 -2.294", "H -0.263 -2.695 1.843", "H 0.699 1.467 -2.066", "H -3.060 -2.814 -0.674", "H 0.553 -0.935 -1.272"], "saddle 4": ["N 0.028 1.559 -0.178", "Si -0.272 -0.294 -0.594", "N -1.085 -1.941 -1.147", "F -0.242 0.148 -2.214", "N 1.402 -0.845 -0.521", "Si 2.480 -0.924 -1.880", "O -2.773 2.153 0.719", "S -3.305 0.922 0.145", "O -3.277 -0.185 1.278", "O -4.679 0.997 -0.295", "O -2.389 0.405 -0.907", "O -0.779 -0.635 0.998", "O 2.904 0.621 1.491", "O 0.627 0.480 3.018", "H 0.457 2.059 -0.963", "H 2.450 0.179 0.734", "H -2.096 -1.846 -1.288", "H -0.695 -2.281 -2.031", "H 1.540 -1.603 0.151", "H 3.768 -1.491 -1.406", "H 2.720 0.438 -2.415", "H 1.991 -1.777 -2.998", "H -0.948 -2.680 -0.449", "H 1.496 0.630 2.572", "H -2.299 -0.481 1.341", "H 0.655 1.674 0.624", "H 0.301 1.363 3.248", "H -0.842 2.054 0.063", "H 3.141 1.503 1.164", "H -0.278 -0.203 1.741"], "intermediate 4": ["N -1.560 -0.139 1.918", "Si -1.013 -0.831 0.150", "N -2.658 0.044 -0.489", "F -1.959 -2.204 0.465", "N -0.530 -1.381 -1.464", "Si 0.418 -0.566 -2.632", "O 0.546 2.964 -0.724", "S -0.142 2.194 0.301", "O -1.543 2.584 0.490", "O 0.587 2.206 1.593", "O -0.129 0.725 -0.184", "O 0.386 -1.491 1.034", "O 3.767 0.331 -0.151", "O 2.099 0.106 1.833", "H -0.776 -0.101 2.576", "H 4.478 -0.329 -0.176", "H -2.758 -0.125 -1.493", "H -3.507 -0.317 -0.044", "H -0.863 -2.305 -1.729", "H 1.804 -0.240 -2.184", "H -0.169 0.710 -3.124", "H 0.556 -1.470 -3.808", "H -2.645 1.063 -0.350", "H 2.793 0.173 1.094", "H 0.840 -2.150 0.489", "H -1.974 0.799 1.910", "H 1.589 0.979 1.812", "H -2.252 -0.767 2.335", "H 3.238 0.161 -0.951", "H 1.378 -0.625 1.501"], "saddle 5": ["N -1.557 -0.126 1.916", "Si -1.012 -0.811 0.148", "N -2.657 0.041 -0.494", "F -1.925 -2.197 0.480", "N -0.513 -1.377 -1.453", "Si 0.423 -0.561 -2.631", "O 0.546 2.969 -0.719", "S -0.148 2.204 0.305", "O -1.555 2.585 0.472", "O 0.565 2.221 1.601", "O -0.126 0.730 -0.179", "O 0.410 -1.474 1.045", "O 3.773 0.329 -0.171", "O 2.091 0.077 1.847", "H -0.776 -0.075 2.576", "H 4.475 -0.339 -0.220", "H -2.758 -0.133 -1.497", "H -3.504 -0.321 -0.046", "H -0.844 -2.304 -1.712", "H 1.810 -0.230 -2.194", "H -0.174 0.711 -3.121", "H 0.554 -1.469 -3.805", "H -2.649 1.062 -0.360", "H 2.781 0.152 1.118", "H 0.859 -2.146 0.510", "H -1.983 0.807 1.905", "H 1.600 0.950 1.839", "H -2.243 -0.761 2.335", "H 3.229 0.176 -0.963", "H 1.304 -0.690 1.467"], "intermediate 5": ["N 1.889 1.284 -1.439", "Si 0.980 0.521 0.092", "N 0.057 -0.487 1.467", "F 2.440 -0.072 0.668", "N 1.025 2.022 1.010", "Si -0.164 3.256 1.096", "O -2.422 -0.452 -0.112", "S -1.832 0.326 -1.216", "O -2.703 1.378 -1.702", "O -1.333 -0.563 -2.282", "O -0.578 1.041 -0.632", "O 0.901 -1.049 -0.967", "O -2.034 -3.208 0.051", "O 0.657 -3.300 0.241", "H 1.370 2.083 -1.815", "H -2.522 -3.509 0.832", "H 0.134 0.012 2.357", "H -0.946 -0.592 1.262", "H 1.858 2.166 1.579", "H -0.414 3.952 -0.197", "H -1.487 2.781 1.586", "H 0.326 4.280 2.060", "H 0.430 -1.430 1.620", "H -0.334 -3.384 0.190", "H 0.889 -1.963 -0.509", "H 2.810 1.637 -1.163", "H 1.019 -4.067 -0.229", "H 2.041 0.632 -2.214", "H -2.212 -2.242 -0.007", "H 0.155 -1.053 -1.627"], "saddle 6": ["N -0.034 1.651 -0.197", "Si -0.452 -0.203 -0.577", "N -1.041 -1.993 -1.093", "F -0.237 0.152 -2.233", "N 1.294 -0.736 -0.438", "Si 2.328 -0.862 -1.836", "O -2.819 2.254 0.438", "S -3.292 0.915 0.053", "O -3.411 0.028 1.229", "O -4.514 0.951 -0.743", "O -2.204 0.300 -0.867", "O -0.746 -0.556 1.096", "O 2.662 0.464 1.506", "O 0.759 0.316 2.978", "H 0.469 2.098 -0.968", "H 2.180 0.071 0.669", "H -2.057 -2.094 -1.018", "H -0.795 -2.219 -2.061", "H 1.363 -1.577 0.143", "H 3.621 -1.443 -1.384", "H 2.595 0.483 -2.397", "H 1.806 -1.740 -2.917", "H -0.626 -2.721 -0.503", "H 1.770 0.464 2.305", "H -1.690 -0.502 1.360", "H 0.539 1.768 0.642", "H 0.441 1.182 3.282", "H -0.898 2.190 -0.036", "H 2.904 1.381 1.294", "H 0.089 -0.019 2.274"], "intermediate 6": ["N -0.938 1.001 1.689", "Si 0.739 0.176 1.107", "N 1.623 1.851 1.536", "F 0.987 -0.322 2.696", "N -0.288 -1.435 0.771", "Si 0.459 -2.651 -0.335", "O 0.062 1.430 -2.804", "S 0.992 1.471 -1.674", "O 2.222 0.709 -1.924", "O 1.272 2.836 -1.221", "O 0.238 0.756 -0.513", "O 2.189 -0.536 0.576", "O -1.993 -0.410 -2.799", "O -2.777 -0.337 -0.195", "H -1.157 0.782 2.665", "H -1.229 0.213 -2.823", "H 1.256 2.326 2.367", "H 1.590 2.526 0.757", "H -1.230 -1.187 0.403", "H 0.907 -1.982 -1.566", "H 1.540 -3.350 0.382", "H -0.626 -3.610 -0.656", "H 2.613 1.668 1.725", "H -0.476 -1.884 1.676", "H 2.464 -0.254 -0.317", "H -1.735 0.686 1.115", "H -2.561 -0.377 -1.162", "H -0.933 2.024 1.612", "H -1.613 -1.278 -3.005", "H -3.595 -0.843 -0.082"], "saddle 7": ["N 2.058 0.026 -0.651", "Si 0.323 0.745 -0.781", "N -1.537 1.030 -1.148", "F 0.503 0.677 -2.415", "N 0.081 -2.218 -1.992", "Si -1.022 -3.138 -1.028", "O 0.247 0.511 2.743", "S -0.799 -0.075 1.906", "O -0.134 -0.321 0.484", "O -1.909 0.862 1.686", "O -1.231 -1.388 2.339", "O 0.707 2.232 -0.235", "O -1.207 3.526 1.168", "O 2.914 0.193 2.103", "H 2.432 0.056 0.320", "H 2.056 -0.956 -0.947", "H -2.073 1.171 -0.280", "H -1.692 1.842 -1.754", "H 0.988 -2.640 -2.195", "H -2.196 -2.286 -0.726", "H -0.326 -3.545 0.214", "H -1.535 -4.380 -1.678", "H -1.962 0.228 -1.627", "H -1.563 2.694 1.548", "H 0.034 2.794 0.230", "H 2.726 0.515 -1.257", "H -0.845 4.016 1.922", "H -0.276 -1.790 -2.847", "H 1.990 0.264 2.433", "H 3.246 -0.643 2.463"], "the products' complex": ["N 1.794 -2.421 -1.306", "Si 0.194 -1.815 -0.425", "N -1.342 -1.333 0.615", "F 0.113 -3.293 0.266", "N 0.454 2.357 -0.241", "Si 0.837 3.421 1.086", "O 2.499 0.621 1.850", "S 1.880 -0.687 1.750", "O 0.846 -0.939 2.748", "O 2.821 -1.790 1.598", "O 1.093 -0.614 0.344", "O -0.468 -1.478 -1.866", "O -2.744 -0.155 -2.223", "O -2.130 1.394 -0.086", "H 1.638 -3.249 -1.891", "H -3.546 -0.664 -2.030", "H -1.122 -1.404 1.616", "H -2.149 -1.941 0.443", "H 0.887 1.430 -0.204", "H 0.151 4.708 0.808", "H 2.285 3.701 1.272", "H 0.298 2.832 2.333", "H -1.657 -0.358 0.453", "H -1.228 1.829 -0.149", "H 0.600 2.746 -1.174", "H 2.523 -2.664 -0.625", "H -2.698 2.008 0.403", "H 2.190 -1.699 -1.917", "H -2.658 0.492 -1.479", "H -1.359 -1.036 -1.971"], "saddle 8": ["N 1.056 -2.450 -0.388", "Si 1.310 -0.591 0.038", "N 1.761 1.265 0.444", "F 2.854 -0.749 -0.471", "N 0.134 -0.068 -1.196", "Si 0.619 0.519 -2.814", "O -3.590 2.036 0.228", "S -2.380 1.452 0.806", "O -2.465 -0.014 0.934", "O -2.042 2.074 2.104", "O -1.203 1.769 -0.147", "O 0.815 -0.895 1.555", "O -1.869 -2.126 -0.685", "O 0.214 1.053 3.251", "H 1.559 -3.058 0.267", "H 1.381 -2.701 -1.328", "H 0.937 1.831 0.684", "H 2.234 1.752 -0.325", "H -0.576 -0.817 -1.317", "H 1.289 -0.568 -3.560", "H 1.546 1.651 -2.602", "H -0.614 0.952 -3.502", "H 2.399 1.321 1.245", "H -0.603 0.860 -0.651", "H 0.627 -0.163 2.211", "H 0.058 -2.708 -0.342", "H -2.563 -2.368 -1.315", "H -0.625 1.439 2.892", "H -0.021 0.697 4.121", "H -2.242 -1.398 -0.135"], "intermediate 7": ["N 1.139 -2.404 -0.440", "Si 1.314 -0.552 0.043", "N 1.602 1.310 0.456", "F 2.855 -0.620 -0.474", "N 0.121 -0.080 -1.256", "Si 0.675 0.338 -2.943", "O -3.563 2.208 0.422", "S -2.345 1.550 0.926", "O -2.519 0.072 0.963", "O -2.018 2.038 2.296", "O -1.184 1.882 0.024", "O 0.791 -0.916 1.529", "O -1.859 -1.943 -0.697", "O 0.214 0.932 3.303", "H 1.679 -2.995 0.202", "H 1.467 -2.634 -1.385", "H 0.701 1.800 0.597", "H 2.110 1.826 -0.271", "H -0.608 -0.837 -1.310", "H 1.353 -0.862 -3.468", "H 1.595 1.482 -2.798", "H -0.545 0.679 -3.697", "H 2.150 1.424 1.317", "H -0.453 0.735 -0.861", "H 0.595 -0.213 2.223", "H 0.160 -2.716 -0.378", "H -2.553 -2.161 -1.338", "H -0.630 1.351 2.976", "H -0.011 0.535 4.158", "H -2.235 -1.230 -0.119"], "saddle 9": ["N -0.123 -1.305 1.097", "Si -0.766 0.469 1.334", "N -2.491 -0.253 1.357", "F -1.507 1.965 1.235", "N 0.452 1.024 0.054", "Si 0.686 2.803 -0.243", "O -1.051 -2.171 -1.442", "S -1.314 -0.901 -2.174", "O -1.975 -1.153 -3.459", "O 0.002 -0.197 -2.388", "O -2.134 -0.006 -1.305", "O -0.126 0.570 2.836", "O 2.670 -0.666 0.494", "O 2.403 -1.437 -2.090", "H 0.909 -1.331 1.103", "H 3.565 -0.380 0.732", "H -2.757 -0.378 0.357", "H -2.594 -1.158 1.830", "H 0.250 0.589 -0.892", "H -0.486 3.301 -0.982", "H 0.886 3.468 1.057", "H 1.908 2.881 -1.071", "H -3.170 0.393 1.776", "H 2.712 -0.983 -0.446", "H 1.499 -1.061 -2.245", "H -0.433 -1.926 1.853", "H 2.300 -2.395 -2.192", "H -0.429 -1.745 0.197", "H 1.377 0.587 0.286", "H -0.260 1.395 3.329"], "saddle 10": ["N 0.788 -1.396 -1.691", "Si 0.591 -1.636 -0.019", "N -0.800 -2.751 0.378", "F 1.837 -2.612 0.337", "N 0.696 -0.400 1.119", "Si 2.023 0.036 2.162", "O -2.052 0.940 1.366", "S -2.624 0.132 0.253", "O -1.505 -0.112 -0.746", "O -3.730 0.834 -0.401", "O -3.036 -1.201 0.762", "O 2.075 1.125 -1.942", "O -0.554 3.137 0.790", "O -0.286 2.021 -1.502", "H 2.398 1.285 -2.843", "H -0.016 -1.072 -2.226", "H -0.615 -3.288 1.236", "H -0.974 -3.439 -0.367", "H -0.309 2.578 -0.640", "H 1.801 1.436 2.592", "H 2.108 -0.829 3.367", "H 3.305 -0.075 1.426", "H -1.709 -2.232 0.538", "H 0.686 1.745 -1.694", "H -0.133 0.193 1.229", "H 1.277 -2.135 -2.198", "H 1.795 0.173 -1.922", "H -1.073 3.956 0.789", "H -1.170 2.428 1.105", "H -0.794 1.158 -1.261"], "intermediate 8": ["N 0.613 0.695 -1.828", "Si 1.324 0.205 -0.301", "N 2.525 -1.238 -0.292", "F 2.664 1.244 -0.505", "N 0.969 0.871 1.231", "Si 1.796 2.162 2.035", "O 0.553 -2.803 1.317", "S -0.567 -2.000 0.820", "O -1.576 -2.793 0.110", "O -0.006 -1.034 -0.249", "O -1.167 -1.172 1.881", "O -2.840 -1.317 -1.887", "O -1.971 1.078 -1.434", "O -2.470 1.134 1.094", "H 1.143 1.390 -2.354", "H 0.379 -0.075 -2.459", "H 2.619 -1.663 -1.224", "H 3.470 -0.967 0.003", "H 0.182 0.470 1.740", "H 1.766 3.435 1.270", "H 1.091 2.382 3.325", "H 3.217 1.848 2.333", "H -2.400 -1.890 -1.214", "H 2.190 -1.989 0.334", "H -2.574 -1.678 -2.747", "H -2.318 0.145 -1.678", "H -0.930 1.036 -1.568", "H -2.163 1.165 -0.429", "H -2.093 0.284 1.426", "H -3.425 1.075 1.250"], "saddle 11": ["N 0.792 0.527 -1.844", "Si 1.363 -0.060 -0.301", "N 2.394 -1.626 -0.206", "F 2.821 0.817 -0.454", "N 1.009 0.665 1.206", "Si 1.936 1.869 2.032", "O 0.242 -2.779 1.466", "S -0.791 -1.983 0.803", "O -1.790 -2.797 0.107", "O -0.099 -1.152 -0.309", "O -1.420 -1.011 1.718", "O -3.680 -1.202 -1.216", "O -1.195 2.168 -1.184", "O -2.730 0.882 0.187", "H 1.478 0.996 -2.434", "H 0.235 -0.115 -2.408", "H 2.452 -2.105 -1.113", "H 3.359 -1.449 0.096", "H 0.138 0.391 1.662", "H 2.088 3.125 1.253", "H 1.201 2.190 3.284", "H 3.296 1.402 2.401", "H -3.049 -1.853 -0.831", "H 1.966 -2.298 0.452", "H -3.473 -1.179 -2.163", "H -1.907 1.555 -0.513", "H -0.383 1.574 -1.454", "H -0.846 2.915 -0.669", "H -2.239 0.324 0.841", "H -3.168 0.209 -0.408"], "intermediate 9": ["N 1.766 0.029 0.919", "Si 0.263 -1.142 0.922", "N -1.271 -2.319 1.158", "F 0.859 -1.823 2.287", "N 0.572 -1.779 -0.632", "Si 1.863 -1.698 -1.801", "O -0.666 0.237 1.216", "S -2.204 0.636 1.050", "O -2.590 0.134 -0.270", "O -2.185 2.089 1.138", "O -2.915 -0.013 2.137", "O -0.999 0.956 -2.420", "O 0.063 3.673 0.684", "O 1.274 1.935 -1.127", "H -1.608 0.678 -1.701", "H 2.672 -0.444 0.841", "H -0.976 -3.301 1.185", "H -1.975 -2.244 0.415", "H 0.491 1.590 -1.615", "H 3.136 -1.377 -1.116", "H 1.963 -3.027 -2.451", "H 1.625 -0.678 -2.851", "H -1.765 -2.137 2.039", "H 0.897 2.608 -0.514", "H -0.160 -2.405 -0.973", "H 1.800 0.562 1.795", "H -1.467 1.668 -2.881", "H 0.561 3.737 1.514", "H -0.720 3.120 0.901", "H 1.695 0.736 0.151"], "saddle 12": ["N -1.828 1.078 0.116", "Si -0.600 -0.186 -0.551", "N 0.138 -1.879 -0.246", "F -1.928 -0.965 -1.209", "N 0.085 0.449 -1.977", "Si -0.539 0.361 -3.591", "O 0.489 2.769 0.581", "S 1.347 1.640 0.935", "O 2.521 1.523 0.068", "O 1.677 1.586 2.357", "O 0.511 0.332 0.690", "O -1.604 -1.194 1.917", "O -0.232 0.182 3.872", "O 2.985 -1.263 -0.382", "H -2.595 1.274 -0.536", "H 0.240 -0.395 4.491", "H -0.157 -2.572 -0.941", "H 1.176 -1.818 -0.259", "H 0.993 0.906 -1.887", "H -0.620 -1.035 -4.095", "H 0.380 1.130 -4.463", "H -1.902 0.945 -3.682", "H -0.157 -2.224 0.676", "H 2.936 -0.288 -0.288", "H -2.424 -1.560 2.277", "H -2.243 0.720 0.985", "H 3.379 -1.410 -1.255", "H -1.351 1.966 0.336", "H 0.472 0.670 3.391", "H -1.150 -0.744 2.671"]}, "notes_on_the_results": {"doubts": ["For saddle 10: the surface is so flat that the vibrations don't confirm it as a saddle."]}, "run_times": ["search by a learned potential (OrbMol-v2) plus a model of solvation (30 atoms): 721 s on 32 vCPUs (AMD EPYC).", "convergence of saddles, with the descents to their ends, by B3LYP-D4 in C-PCM water, in PySCF, 15 runs (30 atoms): 235 to 1,526 s each on 16 vCPUs (AMD EPYC, Intel Xeon).", "relaxation of the lowest candidates by B3LYP-D4 in C-PCM water, in PySCF, 12 runs (30 atoms): 145 to 1,445 s each on 16 vCPUs (AMD EPYC, Intel Xeon).", "vibrations by B3LYP-D4 in C-PCM water, in PySCF, 23 runs (30 atoms): 612 to 1,189 s each on 32 vCPUs (AMD EPYC, Intel Xeon).", "def2-TZVPD single points in PySCF, in four functionals in SMD water, and in ωB97M-V also in C-PCM and a vacuum, 26 runs (30 atoms): 710 to 1,041 s each on 8 vCPUs (AMD EPYC, Intel Xeon).", "search by a learned potential (OrbMol-v2) plus a model of solvation, 3 runs (14 to 16 atoms): 130 to 403 s each on 16 vCPUs (AMD EPYC).", "relaxation of the lowest candidates by B3LYP-D4 in C-PCM water, in PySCF, 4 runs (7 to 16 atoms): 19 to 214 s each on 4 vCPUs (AMD EPYC).", "vibrations by B3LYP-D4 in C-PCM water, in PySCF, 3 runs (14 to 16 atoms): 147 to 191 s each on 16 vCPUs (AMD EPYC, Intel Xeon).", "search by a learned potential (OrbMol-v2) plus a model of solvation, 2 runs (7 atoms): 22 to 141 s each on 4 vCPUs (AMD EPYC).", "vibrations by B3LYP-D4 in C-PCM water, in PySCF, 2 runs (7 atoms): 32 to 86 s each on 4 vCPUs (AMD EPYC).", "relaxation of the lowest candidates by B3LYP-D4 in C-PCM water, in PySCF (14 atoms): 124 s on 8 vCPUs (AMD EPYC).", "def2-TZVPD single points in PySCF, in four functionals in SMD water, and in ωB97M-V also in C-PCM and a vacuum, 5 runs (7 to 16 atoms): 45 to 279 s each on 4 vCPUs (AMD EPYC)."]}